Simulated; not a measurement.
{"formula": "Li2Pb3PaS6", "space_group": "C2/m", "property": "orbital make-up of the electronic states", "method": {"name": "r²SCAN, with Löwdin's projections of the states", "program": "our DFT code", "known_error": "In our tests on 61 crystals, our DFT code and VASP agreed within 0.05 eV on a centre and 1 point on a share nine times in ten, but another choice of orbitals often changes a share by 10 to 60% of itself, and typically moves a centre by 0.1 eV, or by 0.3 for an early metal's d and 0.7 for a metal's p."}, "notes": ["Our DFT code projects the states on free atoms' orbitals, made orthogonal by Löwdin's method, and our own script averages over energy, so counts and shares are approximate.", "A shell's centre is the mean energy of the middle 80% of its filled states, over all its element's atoms, and its marks are the means around their 10% and 90% points. Its count includes its share of the bonds, so a formally empty shell has one too.", "Energies are from the valence-band top, and states are counted down to −12 eV, or −17 for Pb 6s, Pb 6p, Pa 6d and S 3p. A shell may have gaps between its marks, so its centre is a mean and needn't be a level. Weight in a distant band can pull a mark far out, and the centre too.", "In reality the 5f states of Pa are much changed by spin–orbit coupling and by correlation, which are left out, so their figures are only a rough guide.", "The shares of the highest filled and the lowest empty state are means over any states that are degenerate with them. Those within 0.3 eV can differ, since a flatter band nearby can outweigh that state.", "The rest of the states lies in shells that aren't named, such as most elements' outer s, or in no orbital, as between the atoms. Most metals' empty p shells aren't projected on, so their neighbours' counts and shares take in part of that weight.", "The d shell of Pa is wide enough to take in part of the neighbours' states, so its weight in the filled states can be too high.", "These states are calculated without spin–orbit coupling, which would split Pb 6p, and could mix or swap the make-up of the band edges.", "The remaining notes are on the crystal's structure and ground state.", "Few compounds of Pa have been made, so a missing competing phase is likelier than usual.", "A partly filled 5f shell has several states in r²SCAN, and a calculation can end in one that is up to 0.1 eV per atom above the lowest, with another gap and another ranking of the magnetic orders.", "r²SCAN puts the filled 5f levels of protactinium too high and the empty ones too low, so the real gap may be much wider than r²SCAN's.", "The ground state's two gaps alone don't show whether spin–orbit coupling has inverted the bands.", "With spin–orbit coupling a gap in r²SCAN is usually too narrow, unless the bands are inverted, so it needn't be nearer the real one than the gap without.", "r²SCAN can choose the wrong magnetic order, or give one to a crystal that really has none."], "caution": "The crystal's structure or ground state is in some doubt; see the notes after the results.", "values": {"filled_shells": {"Pb 6s": {"electrons_per_atom": 1.9, "centre_eV": -8.2, "lower_mark_eV": -10.5, "upper_mark_eV": -2.4}, "Pb 6p": {"electrons_per_atom": 1.5, "centre_eV": null, "lower_mark_eV": null, "upper_mark_eV": -3.2}, "Pa 6d": {"electrons_per_atom": 2.4, "centre_eV": null, "lower_mark_eV": null, "upper_mark_eV": -2.6}, "Pa 5f": {"electrons_per_atom": 1.9, "centre_eV": -1.25, "lower_mark_eV": -3.7, "upper_mark_eV": 0.0}, "S 3p": {"electrons_per_atom": 4.7, "centre_eV": -3.58, "lower_mark_eV": -5.4, "upper_mark_eV": -2.3}}, "shares_within_0.3_eV_of_the_valence_band_top_percent": {"Pa 5f": 98, "Pb 6p": 1, "S 3p": 1, "the rest": 1}, "shares_within_0.3_eV_of_the_conduction_band_bottom_percent": {"Pa 5f": 56, "Pb 6p": 24, "S 3p": 9, "Pa 6d": 2, "the rest": 9}, "shares_of_the_highest_filled_state_percent": {"Pa 5f": 99}, "shares_of_the_lowest_empty_state_percent": {"Pa 5f": 46, "Pb 6p": 30, "S 3p": 14, "the rest": 10}, "other_spins_edge_below_the_valence_band_top_eV": 1.34, "other_spins_edge_above_the_conduction_band_bottom_eV": 0.13, "top_and_bottom_have_opposite_spins": false}, "structure": {"cell": {"a": 6.967, "b": 12.176, "c": 7.151, "beta": 108.02}, "sites": [["Li", "4g", 0, 0.1818, 0], ["Pb", "2c", 0, 0, 0.5], ["Pb", "4h", 0, 0.3332, 0.5], ["Pa", "2b", 0, 0.5, 0], ["S", "4i", 0.2617, 0, 0.243], ["S", "8j", 0.2398, 0.3391, 0.221]], "relaxed_in": "r²SCAN", "starting_structure": "a calculated one from the Alexandria database"}, "ground_state": {"method": "r²SCAN", "program": "our DFT code", "energy_above_hull_meV_per_atom": 33, "magnetic_order": "ferromagnetic", "kind_of_order_is_decided_in_this_method": false}, "notes_on_the_results": {"notes": ["Part of Pb 6p lies far down, among the s bands, which pull its lower mark down to −13.4 eV, and can pull its centre too, which comes out at −5.51 eV, so neither is given as a value.", "Part of Pa 6d lies far down, among the s bands, which pull its lower mark down to −13.6 eV, and can pull its centre too, which comes out at −5.89 eV, so neither is given as a value.", "The remaining notes are on the crystal's structure and ground state.", "The ground state's moments on protactinium are the spins alone, without the orbital moments that spin–orbit coupling brings. The real moments on protactinium, and their order, may be quite different, or they may vanish.", "The magnetic order is undecided, since the lowest states are too close to rank with confidence.", "The gap depends on the order: in r²SCAN and on the same k-points, another state, with opposed spins and no net moment, has a gap that is 0.05 eV wider."]}, "run_times": {"this_property": ["Our DFT code, r²SCAN single point with density of states (12 atoms, 5×5×5 k-mesh, 800-point k-mesh for the density of states, spin-polarised): 88 s on 16 vCPUs (Intel Xeon)."]}}